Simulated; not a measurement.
{"formula": "Li2Cr2(HPO4)3(PO4)", "space_group": "P1", "property": "magnetic ground state among collinear orders", "method": {"name": "r²SCAN+U (U = 1 eV on Cr)", "program": "dft", "known_error": "On oxides and halides with a U in our tests, it told rightly whether a magnet has a net moment or is an antiferromagnet in 158 of 184, missed measured ordered moments by 0.3 μB on average, and gave an order to 10 of 11 that really have none. Its competing phases and elements may have used any of our builds. Put on one zero, their energies agreed within 0.13 meV per atom in nine of ten, but about one magnetic run in fifty ended in another state."}, "notes": ["The moments are spins alone, and a site's is that within a sphere whose radius is about 0.4 of its atom's shortest bond.", "A label such as Cr1 counts that element's sites, in the structure's order.", "The polarisation is averaged over about 0.1 eV."], "caution": "Some of these results are doubtful; see the notes after them.", "structure": {"cell": {"a": 4.848, "b": 7.335, "c": 7.877, "alpha": 89.78, "beta": 88.76, "gamma": 76.94}, "sites": [["Li", "1a", 0, 0, 0], ["Li", "1a", 0.2293, 0.6852, 0.2568], ["Cr", "1a", 0.1237, 0.8407, 0.6322], ["Cr", "1a", 0.624, 0.3449, 0.1289], ["H", "1a", 0.0277, 0.3737, 0.6231], ["H", "1a", 0.5316, 0.3389, 0.6503], ["H", "1a", 0.5769, 0.869, 0.1468], ["P", "1a", 0.0055, 0.6021, 0.9715], ["P", "1a", 0.2397, 0.0912, 0.2937], ["P", "1a", 0.5064, 0.0942, 0.7904], ["P", "1a", 0.739, 0.5893, 0.4716], ["O", "1a", 0.0859, 0.6502, 0.7898], ["O", "1a", 0.1587, 0.0295, 0.4677], ["O", "1a", 0.2662, 0.9903, 0.81], ["O", "1a", 0.2725, 0.5054, 0.0695], ["O", "1a", 0.3742, 0.9047, 0.1918], ["O", "1a", 0.3789, 0.2812, 0.6921], ["O", "1a", 0.4422, 0.2203, 0.3032], ["O", "1a", 0.4949, 0.7015, 0.5761], ["O", "1a", 0.6022, 0.1457, 0.9638], ["O", "1a", 0.6381, 0.5406, 0.2992], ["O", "1a", 0.7535, 0.9831, 0.6879], ["O", "1a", 0.8136, 0.4631, 0.9596], ["O", "1a", 0.8451, 0.397, 0.5657], ["O", "1a", 0.8796, 0.7802, 0.0709], ["O", "1a", 0.9811, 0.177, 0.1881], ["O", "1a", 0.981, 0.692, 0.4533]], "relaxed_in": "r²SCAN+U (U = 1 eV on Cr)", "starting_structure": "a calculated one from the Alexandria database"}, "values": {"magnetic_order": "ferromagnetic", "kind_of_order_is_decided_in_this_method": false, "net_moment_μB_per_formula_unit": 5.0, "magnetisation_T": 0.21, "site_moments_μB": {"Cr1": 2.11, "Cr2": 2.18, "O1": -0.05, "O4": -0.05, "O12": -0.04}, "spin_polarisation_at_fermi_level_percent": 100, "whole_band_gap_of_the_insulating_spin_eV": 4.11, "list_of_orders": [{"order": "parallel spins", "energy_meV_per_magnetic_atom": 0}, {"order": "spins opposed in none of the Cr1–Cr1 pairs at 4.85 Å and all of the Cr1–Cr2 pairs at 5.52 Å", "energy_meV_per_magnetic_atom": 1.9}, {"order": "spins opposed in none of the Cr1–Cr1 pairs at 4.85 Å, half of the Cr1–Cr2 pairs at 5.52 Å and none of the Cr1–Cr1 pairs at 7.34 Å", "energy_meV_per_magnetic_atom": 7.6}, {"order": "spins opposed in all of the Cr1–Cr1 pairs at 4.85 Å and none of the Cr1–Cr2 pairs at 5.52 Å", "energy_meV_per_magnetic_atom": 23}]}, "ground_state": {"method": "r²SCAN+U", "program": "dft", "energy_above_hull_meV_per_atom": 31}, "notes_on_the_results": {"notes": ["By their coarse meshes of k-points, the list's energies can be several meV off.", "The magnetic order is undecided, since the lowest states are too close to rank with confidence. One of them has opposed spins and no net moment, and the values are for another.", "This is the lowest state found from 17 collinear starts. The list's distances and energies, per Cr, are from rougher runs with fewer k-points, on the structure relaxed from parallel spins. With the full k-points, and relaxed only where that promised a gain, the best other state lies 1.9 meV per Cr higher. The list leaves out further states, from +7.9 up.", "The electrons with a U may settle in several states, and this is the lowest that a search found in this cell.", "It is a half-metal, with its gap in the minority spin.", "The crystal comes out as a metal with its U, which suits insulators: a U favours moments, and an order of charges or orbitals that would open a gap can be missed."]}}